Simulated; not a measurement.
{"material": "amorphous SiO₂/largely crystalline HfO₂ with an oxide layer of 75% Ho and 25% Nb", "family": "dipole layers between amorphous silica and largely crystalline hafnia", "design": {"dopant": "Nb", "codopant": "Ho", "share": 75}, "added_cations_1e14_per_cm2": {"Ho": 5.44, "Nb": 1.81}, "method": "Learned potentials made this structure. NEP89 quenched the two films, and PET-MAD relaxed them, and then, with every mass set to 25 u, melted the middle of the stack at 5000 K, held it at 3200 K for 4.5 ps, cooled it to 1400 K in 9 ps and then to 100 K, and relaxed it. r²SCAN in our DFT code at 500 eV (PAW, Γ point, dipole correction) then relaxed it for up to 12 steps, towards 0.12 eV/Å. Atoms tagged 0 stayed where the potentials put them, and those tagged 2 moved as one body. The undoped stacks' and crystalline oxides' values were calculated beforehand in our DFT code, with the same PAW files. A threshold shift is the vacuum step of a blank, which is the same stack with a layer of HfO₂, less this stack's. The learned potential is poor for open 4f shells, so it melted Y in place of Ho, and only the DFT relaxation tells the two apart. There Ho is trivalent, with its 4f electrons held in the core, so their levels are left out of the gap.", "check_against_measurements": "This method missed its check: for six elements, differences between mean shifts were 0.32 V off, where 0.25 was allowed and predicting no change gives 0.44. That supports a large change's direction, and not its size. The other quantities are unchecked. No measured shift was compared for Ho. No measured shift was compared for Nb.", "limits": "There is no silicon channel, gate metal or fixed charge, and the layer was put at the interface by hand. The potentials have no explicit long-range electrostatics. PET-MAD's energies favour large dipoles more than r²SCAN's do, so it probably exaggerates differences between layers. The slab's free faces can set its gap. The melt's height is fixed by an assumed volume for each oxide, which the added thickness mostly repeats.", "note": "This is one small glass. Its step scatters from glass to glass by 0.6 to 1.2 V, depending on the layer, so only the mean of many is a prediction. A state's shares are as our DFT code divides it among the atoms, and another division would give other shares.", "caution": "Some of these results are doubtful; see the notes after them.", "zero_of_the_shifts": "The blank only adds HfO₂ to HfO₂, which should shift nothing, yet its vacuum step lies 0.26 ± 0.05 V from that of the stack with no layer, for an unknown cause. So the zero of these shifts is unsure by about that much, and those from the blank were mostly more negative than the measured ones.", "threshold_shift_of_all_cells_V": {"mean": -0.393, "standard_error": 0.077, "cells": 127, "mean_from_the_stack_with_no_layer": -0.137}, "r2SCAN": {"vacuum_step_hafnia_less_silica_eV": -1.535, "slab_gap_eV": 3.816, "highest_filled_state_shares": {"Si": 0.01, "O": 0.95, "Hf": 0.02, "Ho": 0.02, "Nb": 0.0}, "lowest_empty_state_shares": {"Si": 0.01, "O": 0.33, "Hf": 0.06, "Ho": 0.01, "Nb": 0.6}, "threshold_shift_V": -0.298, "largest_force_left_eV_per_angstrom": 0.078, "dopants": {"Ho": {"effective_coordination_number": 4.97, "oxygen_bond_angstrom": 2.243, "share_of_its_oxygens_on_Si": 0.39, "share_of_its_oxygens_on_Hf": 0.43}, "Nb": {"effective_coordination_number": 4.32, "oxygen_bond_angstrom": 1.895, "share_of_its_oxygens_on_Si": 0.22, "share_of_its_oxygens_on_Hf": 0.44}}, "Si_O_Si_bridges": 43, "oxygens_on_one_Si": 10, "O_O_bonds": 0}, "structure_from_the_learned_potentials": {"cell_angstrom": [10.5, 10.5, 30.0], "elements": "Si O O O O Si O Si O O O O O O O O Si O O O O Si Si O Si Si Si Si O O O O O O O O O Si O O O Si Si O O O Si O Si Si Si Si O O Si O O O O O O O Si Si O O Si Si O Si O O Hf O O O Hf O O Hf O Hf Hf Hf O O O Hf Hf Hf O O O O O O O O O O O Hf O Hf Hf O O O Hf Hf O Hf O Hf O O O O O Hf Hf O O O O O Hf O O O O Hf Hf O Hf O O O O O O O Hf Hf O O Ho O O O Ho O Ho Nb O O O O Nb O O Ho Ho O Ho O", "tags": "1111100110011010000000000111011101111111110010011001101101101011000000012121111111212112121212121221222211211111112122222122211122122111222212221111111111111111111111", "positions_angstrom": [[1.524, 9.878, 11.895], [4.766, 4.426, 13.395], [8.222, 5.237, 14.356], [1.643, 5.493, 12.712], [4.388, 0.185, 10.791], [8.188, 0.898, 7.114], [1.486, 5.811, 5.465], [5.2, 0.601, 12.151], [0.415, 3.55, 11.324], [5.612, 6.841, 7.462], [10.018, 4.666, 8.724], [8.325, 3.48, 10.496], [6.308, 2.053, 16.101], [2.063, 1.444, 8.085], [9.045, 7.109, 12.573], [3.98, 1.221, 6.136], [5.26, 0.381, 6.707], [0.76, 6.857, 7.78], [5.217, 0.581, 8.308], [10.128, 4.132, 6.218], [8.543, 2.496, 7.441], [6.962, 6.324, 8.26], [1.515, 7.2, 6.374], [6.756, 0.891, 6.302], [4.861, 9.972, 9.416], [1.68, 4.606, 11.408], [9.709, 2.623, 10.804], [9.357, 8.561, 11.972], [9.312, 0.175, 6.14], [5.176, 9.895, 13.344], [5.716, 3.504, 11.073], [3.081, 3.754, 11.368], [3.102, 7.544, 6.588], [0.448, 8.663, 11.92], [2.904, 9.123, 12.335], [8.748, 3.661, 16.352], [6.263, 9.332, 9.974], [3.753, 9.11, 13.718], [1.577, 10.491, 10.378], [10.294, 1.686, 9.566], [6.611, 5.431, 9.558], [4.481, 3.476, 12.162], [1.259, 4.335, 6.178], [4.125, 8.691, 8.723], [1.568, 5.573, 10.073], [7.865, 5.227, 7.395], [2.407, 1.551, 6.455], [7.2, 5.434, 12.029], [8.177, 0.724, 12.792], [0.943, 5.465, 8.601], [9.067, 4.085, 7.473], [7.738, 9.148, 9.382], [0.661, 8.148, 18.775], [0.387, 9.993, 8.004], [7.795, 6.303, 13.237], [8.562, 9.609, 12.955], [1.448, 0.438, 5.759], [8.852, 9.02, 10.524], [4.45, 1.906, 12.698], [7.754, 7.709, 8.693], [9.278, 1.589, 12.016], [8.077, 10.421, 8.459], [7.004, 4.432, 10.783], [9.204, 5.019, 15.642], [0.643, 8.482, 5.822], [5.111, 9.277, 6.383], [0.287, 9.986, 6.381], [4.492, 8.036, 7.266], [2.027, 2.975, 5.721], [0.948, 0.635, 9.005], [1.867, 4.512, 7.682], [8.503, 9.588, 16.688], [8.404, 9.745, 22.996], [8.286, 1.131, 18.717], [4.523, 9.738, 24.483], [3.328, 2.681, 20.857], [9.896, 0.959, 20.315], [8.597, 9.684, 20.574], [8.707, 7.901, 18.633], [9.93, 4.587, 20.424], [9.0, 6.35, 16.641], [4.639, 8.138, 20.27], [0.569, 0.984, 24.094], [1.94, 9.77, 19.067], [7.288, 0.996, 22.713], [8.714, 6.293, 20.914], [0.702, 6.042, 20.097], [5.82, 0.991, 24.107], [7.396, 6.134, 18.232], [3.161, 6.229, 23.002], [0.595, 2.881, 20.46], [1.714, 9.731, 24.521], [5.608, 1.891, 18.628], [4.523, 6.233, 24.484], [3.873, 6.274, 20.786], [1.715, 6.229, 24.521], [1.28, 9.761, 16.988], [6.968, 6.245, 24.535], [1.718, 2.73, 24.52], [0.209, 4.913, 15.069], [4.573, 4.489, 22.519], [0.571, 7.982, 24.098], [4.569, 0.986, 22.522], [0.57, 4.482, 24.097], [10.198, 8.149, 16.965], [3.075, 10.039, 14.878], [4.526, 2.741, 24.476], [5.917, 2.703, 20.883], [7.266, 2.936, 19.41], [9.934, 7.934, 20.378], [3.358, 4.303, 18.905], [4.672, 1.047, 20.4], [6.224, 6.034, 16.76], [2.036, 2.649, 19.079], [9.816, 0.996, 22.51], [0.346, 1.48, 15.567], [9.82, 7.99, 22.514], [4.573, 7.981, 22.524], [9.773, 9.745, 24.468], [5.82, 4.491, 24.109], [8.406, 6.245, 23.002], [6.208, 4.755, 19.293], [7.291, 7.993, 22.717], [6.969, 2.742, 24.529], [6.966, 9.743, 24.526], [6.282, 7.686, 19.128], [4.608, 4.385, 20.416], [3.414, 9.778, 20.859], [2.042, 0.981, 22.706], [9.774, 6.24, 24.475], [8.62, 2.67, 20.888], [8.404, 2.746, 22.998], [3.159, 9.732, 23.004], [0.629, 9.761, 20.655], [7.365, 9.516, 18.689], [3.304, 8.147, 18.812], [9.818, 4.493, 22.513], [2.046, 7.98, 22.712], [7.291, 4.498, 22.718], [2.042, 4.481, 22.707], [3.3, 0.896, 18.832], [9.776, 2.741, 24.47], [5.822, 7.989, 24.111], [3.159, 2.733, 22.999], [0.71, 1.002, 18.805], [6.788, 0.836, 11.956], [8.686, 1.592, 16.342], [8.629, 4.445, 18.907], [1.171, 6.917, 16.623], [5.885, 9.954, 16.976], [1.761, 3.477, 15.769], [1.154, 0.319, 13.158], [7.091, 9.317, 14.992], [1.18, 10.348, 15.136], [6.789, 7.34, 13.995], [3.4, 2.009, 16.342], [5.88, 9.978, 20.028], [1.168, 3.856, 17.774], [4.984, 1.237, 16.944], [3.021, 5.244, 15.664], [0.176, 8.752, 14.914], [5.024, 5.802, 14.97], [1.664, 6.595, 14.5], [3.847, 7.621, 14.295], [2.163, 6.14, 18.353], [7.924, 0.915, 14.375]]}, "structure_after_r2SCAN": {"cell_angstrom": [10.5, 10.5, 30.0], "elements": "Si O O O O Si O Si O O O O O O O O Si O O O O Si Si O Si Si Si Si O O O O O O O O O Si O O O Si Si O O O Si O Si Si Si Si O O Si O O O O O O O Si Si O O Si Si O Si O O Hf O O O Hf O O Hf O Hf Hf Hf O O O Hf Hf Hf O O O O O O O O O O O Hf O Hf Hf O O O Hf Hf O Hf O Hf O O O O O Hf Hf O O O O O Hf O O O O Hf Hf O Hf O O O O O O O Hf Hf O O Ho O O O Ho O Ho Nb O O O O Nb O O Ho Ho O Ho O", "tags": "1111100110011010000000000111011101111111110010011001101101101011000000012121111111212112121212121221222211211111112122222122211122122111222212221111111111111111111111", "positions_angstrom": [[1.49, 9.936, 11.844], [4.709, 4.565, 13.309], [7.983, 5.41, 14.35], [1.677, 5.443, 12.742], [4.344, 0.22, 10.754], [8.188, 0.898, 7.114], [1.486, 5.811, 5.465], [5.156, 0.704, 12.079], [0.391, 3.584, 11.322], [5.612, 6.841, 7.462], [10.018, 4.666, 8.724], [8.313, 3.51, 10.436], [6.184, 2.511, 15.883], [2.063, 1.444, 8.085], [8.999, 7.211, 12.616], [3.98, 1.221, 6.136], [5.26, 0.381, 6.707], [0.76, 6.857, 7.78], [5.217, 0.581, 8.308], [10.128, 4.132, 6.218], [8.543, 2.496, 7.441], [6.962, 6.324, 8.26], [1.515, 7.2, 6.374], [6.756, 0.891, 6.302], [4.861, 9.972, 9.416], [1.672, 4.618, 11.394], [9.694, 2.662, 10.777], [9.308, 8.651, 11.992], [9.312, 0.175, 6.14], [5.124, 10.036, 13.302], [5.712, 3.54, 11.06], [3.064, 3.769, 11.29], [3.102, 7.544, 6.588], [0.409, 8.728, 11.977], [2.847, 9.181, 12.325], [8.745, 3.899, 16.254], [6.255, 9.328, 9.982], [3.684, 9.303, 13.705], [1.595, 10.443, 10.316], [10.304, 1.69, 9.578], [6.561, 5.424, 9.52], [4.457, 3.56, 12.116], [1.259, 4.335, 6.178], [4.125, 8.691, 8.723], [1.546, 5.608, 10.08], [7.865, 5.227, 7.395], [2.407, 1.551, 6.455], [7.222, 5.507, 11.934], [8.067, 0.822, 12.704], [0.943, 5.465, 8.601], [9.067, 4.085, 7.473], [7.73, 9.151, 9.379], [0.528, 8.486, 18.553], [0.387, 9.993, 8.004], [7.668, 6.434, 13.158], [8.469, 9.722, 12.908], [1.448, 0.438, 5.759], [8.861, 9.051, 10.51], [4.425, 1.997, 12.666], [7.754, 7.709, 8.693], [9.222, 1.667, 12.0], [8.077, 10.421, 8.459], [6.996, 4.456, 10.743], [9.084, 5.292, 15.549], [0.643, 8.482, 5.822], [5.111, 9.277, 6.383], [0.287, 9.986, 6.381], [4.492, 8.036, 7.266], [2.027, 2.975, 5.721], [0.948, 0.635, 9.005], [1.867, 4.512, 7.682], [8.34, 9.894, 16.508], [8.172, 10.153, 22.717], [8.08, 1.508, 18.453], [4.292, 10.146, 24.203], [3.103, 3.086, 20.578], [9.674, 1.366, 20.038], [8.366, 10.084, 20.326], [8.55, 8.285, 18.422], [9.71, 4.969, 20.16], [8.887, 6.65, 16.508], [4.434, 8.552, 19.999], [0.338, 1.392, 23.814], [1.748, 10.162, 18.828], [7.057, 1.404, 22.434], [8.487, 6.688, 20.633], [0.495, 6.405, 19.831], [5.589, 1.399, 23.827], [7.24, 6.552, 18.062], [2.93, 6.638, 22.723], [0.371, 3.276, 20.18], [1.483, 10.14, 24.241], [5.373, 2.309, 18.348], [4.292, 6.641, 24.204], [3.646, 6.682, 20.497], [1.484, 6.637, 24.241], [1.115, 10.117, 16.801], [6.737, 6.653, 24.255], [1.487, 3.138, 24.24], [0.044, 5.292, 14.872], [4.342, 4.897, 22.239], [0.34, 8.39, 23.818], [4.338, 1.394, 22.242], [0.339, 4.89, 23.817], [10.055, 8.485, 16.753], [2.987, 10.286, 14.784], [4.295, 3.149, 24.196], [5.703, 3.111, 20.598], [7.043, 3.334, 19.117], [9.754, 8.309, 20.123], [3.148, 4.698, 18.636], [4.448, 1.466, 20.109], [6.111, 6.584, 16.55], [1.816, 3.04, 18.798], [9.585, 1.404, 22.23], [0.178, 1.785, 15.304], [9.589, 8.398, 22.234], [4.342, 8.389, 22.245], [9.542, 10.153, 24.188], [5.589, 4.9, 23.829], [8.175, 6.653, 22.722], [5.987, 5.162, 19.014], [7.06, 8.401, 22.437], [6.738, 3.151, 24.249], [6.735, 10.151, 24.246], [6.122, 8.102, 18.941], [4.391, 4.794, 20.136], [3.185, 10.185, 20.58], [1.811, 1.39, 22.426], [9.543, 6.648, 24.196], [8.389, 3.073, 20.608], [8.173, 3.154, 22.718], [2.928, 10.14, 22.724], [0.394, 10.16, 20.387], [7.193, 9.904, 18.484], [3.138, 8.549, 18.53], [9.587, 4.901, 22.233], [1.816, 8.388, 22.433], [7.06, 4.906, 22.438], [1.812, 4.889, 22.428], [3.083, 1.301, 18.538], [9.545, 3.149, 24.19], [5.591, 8.397, 23.832], [2.928, 3.141, 22.719], [0.491, 1.391, 18.542], [6.731, 0.911, 11.796], [8.523, 1.85, 16.127], [8.411, 4.84, 18.657], [1.038, 7.276, 16.373], [5.736, 10.362, 16.685], [1.601, 3.828, 15.46], [1.134, 0.516, 12.976], [6.909, 9.464, 14.88], [1.067, 10.676, 14.955], [6.621, 7.506, 13.776], [3.242, 2.365, 15.998], [5.644, 10.395, 19.74], [1.0, 4.203, 17.457], [4.835, 1.64, 16.63], [2.879, 5.556, 15.498], [0.023, 9.121, 14.738], [4.9, 6.022, 14.839], [1.562, 6.871, 14.305], [3.779, 7.833, 14.3], [1.996, 6.542, 18.119], [7.692, 1.05, 14.252]]}, "notes_on_the_results": {"known_limit": "Where our DFT code holds a lanthanide's 4f shell in the core, it uses pslibrary's PAW files with an added f projector. That projector was set by agreement with VASP, so a repeat in VASP isn't wholly independent. "}, "run_times": ["melt and quench of 2 cells with the learned potential PET-MAD, 64 runs (166 atoms): 2,017 to 4,886 s each on 4 vCPUs (AMD EPYC, Intel Xeon).", "r²SCAN relaxation in our DFT code, 128 runs (166 atoms): 128 to 1,450 s each on 16 vCPUs (AMD EPYC, Intel Xeon).", "HSE06 single point in our DFT code, 4 runs (166 atoms): 413 to 630 s each on 16 vCPUs (AMD EPYC)."]}